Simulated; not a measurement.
{"formula": "Sr2Cu2In", "space_group": "Immm", "property": "electric field gradients and quadrupole couplings", "method": {"name": "r²SCAN", "program": "dft", "known_error": "In our tests on 74 crystals, 83 quadrupole couplings of various elements lay typically 10% from the measured ones, and within 25% four times in five, though small ones can be far off."}, "notes": ["The gradients are for atoms at rest. Vzz is the tensor's principal value of largest size. A coupling is the size of eQVzz/h, for the isotope's tabulated quadrupole moment Q (Stone, IAEA, INDC(NDS)-0833, 2021).", "Spin–orbit coupling is left out, which can move the gradients at and beside In. In our tests it moved some heavy elements' by next to nothing, and Bi's in Bi₂Se₃ by over half."], "caution": "Some of these results are doubtful; see the notes after them.", "structure": {"cell": {"a": 4.445, "b": 6.002, "c": 9.565}, "sites": [["Sr", "4i", 0, 0, 0.2988], ["Cu", "4g", 0, 0.2867, 0], ["In", "2b", 0, 0.5, 0.5]], "relaxed_in": "r²SCAN", "starting_structure": "a calculated one from the Alexandria database"}, "values": {"sites": {"Sr": {"Vzz_1e21_V_per_m2": 3.18, "asymmetry": 0.43, "isotope": "87Sr", "quadrupole_coupling_size_MHz": 23.4, "highest_NQR_line_MHz": 3.85}, "Cu": {"Vzz_1e21_V_per_m2": 5.26, "asymmetry": 0.33, "Vzz_axis": "along c", "isotope": "63Cu", "quadrupole_coupling_size_MHz": 28.0, "highest_NQR_line_MHz": 14.2}, "In": {"Vzz_1e21_V_per_m2": 5.65, "asymmetry": 0.06, "isotope": "115In", "quadrupole_coupling_size_MHz": 105, "highest_NQR_line_MHz": 17.6}}}, "ground_state": {"method": "r²SCAN", "program": "dft", "energy_above_hull_meV_per_atom": 51, "magnetic_order": "none"}, "notes_on_the_results": {"notes": ["By Löwdin's projections, Cu's d orbitals hold 9.78 electrons, and dxy + dx²−y² − (dxz + dyz)/2 − dz² is −0.01, with z along the axis of Vzz. These counts move charge from anions to cations, so they compare only between sites with like neighbours, and to about 0.03 electron. A positive imbalance makes Vzz more positive, but uneven p orbitals, which aren't counted, often outweigh it.", "At Sr and In, a coarser mesh of k-points may change the gradient by up to a quarter, or by 0.04 × 10²¹ V/m² where it is small."]}, "run_times": {"this_property": ["r²SCAN single point with electric field gradients (5 atoms, 3,645 k-points): 15 s on 16 vCPUs (AMD EPYC).", "r²SCAN single point with electric field gradients (5 atoms, 1,568 k-points): 26 s on 4 vCPUs (AMD EPYC).", "r²SCAN single point (5 atoms, 768 k-points): 21 s on 4 vCPUs (AMD EPYC).", "Together these used 7.1 vCPU-minutes."]}}